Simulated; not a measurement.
{"formula": "Ag6AuBi", "space_group": "P-6m2", "property": "relaxed structure and formation energy", "method": {"name": "r²SCAN", "program": "our DFT code", "known_error": "On alloys and other crystals with few anions or none in our tests, it missed measured formation enthalpies by 0.05 eV per atom and volumes by 1.5% on average. Its competing phases and elements may have used any of our builds. Put on one zero, their energies agreed within 0.13 meV per atom in nine of ten, but about one magnetic run in fifty ended in another state."}, "notes": ["A learned potential took the relaxation's first steps, and DFT finished it. No distortion of lower symmetry was looked for, except any that an order of spins or orbitals brings, so the crystal may be unstable against one.", "The values with spin–orbit coupling rest on a further run, with no atom moved. All the others leave it out. In our tests on six compounds, our DFT code and VASP differed by 0.01 eV per atom on average in the coupling's effect on the formation energy.", "The hull is built from a list of measured and predicted phases of these elements, in the same method. Most of those were relaxed by a learned potential and then loosely by DFT, which in a few left the potential's cell as it was.", "In our tests the cohesive energies of 22 transition metals missed by 0.4 eV per atom on average, and a compound carries its elements' errors in proportion.", "Without spin–orbit coupling, which lowers free atoms of Tl, Pb, Bi and Po, the cohesive energy is too high.", "The states at the Fermi level are averaged over about 0.1 eV.", "A label such as Ag1 counts that element's sites, in the structure's order.", "The formation energy is relative to fcc Ag, fcc Au and rhombohedral Bi.", "Our list of phases has no other structure of this formula, so none was compared."], "structure": {"cell": {"a": 6.001, "c": 4.834}, "sites": [["Ag", "3j", 0.5081, 0.4919, 0], ["Ag", "3k", 0.8347, 0.1653, 0.5], ["Au", "1a", 0, 0, 0], ["Bi", "1d", "1/3", "2/3", 0.5]], "relaxed_in": "r²SCAN", "before_relaxation": {"source": "a calculated one from the Alexandria database", "space_group": "P-6m2", "cell": {"a": 6.055, "c": 4.907}, "sites": [["Ag", "3j", 0.507, 0.493, 0], ["Ag", "3k", 0.8345, 0.1655, 0.5], ["Au", "1a", 0, 0, 0], ["Bi", "1d", "1/3", "2/3", 0.5]]}}, "values": {"formation_energy_eV_per_atom": 0.034, "energy_above_hull_meV_per_atom": 66, "cohesive_energy_eV_per_atom": 2.83, "band_gap_eV": 0.0, "states_at_fermi_level_per_eV_per_atom": 0.25, "unenhanced_sommerfeld_coefficient_mJ_per_K2_per_mol_of_atoms": 0.58, "density_g_per_cm3": 11.6, "volume_Å3_per_atom": 18.84, "magnetic_order": "none", "formation_energy_with_spin_orbit_eV_per_atom": 0.048, "band_gap_with_spin_orbit_eV": 0.0, "states_at_fermi_level_with_spin_orbit_per_eV_per_atom": 0.23, "dimensions_of_bonding": 3, "is_polar": false, "nearest_neighbours_Å": {"Ag–Ag": 2.85, "Ag–Au": 2.97, "Ag–Bi": 3.0}, "neighbours": {"Ag1": "8 Ag (2 at 2.85, 4 at 2.95 and 2 at 3.15 Å), 2 Au at 3.00 Å and 2 Bi at 3.02 Å [anticuboctahedron]", "Ag2": "8 Ag (4 at 2.95, 2 at 2.98 and 2 at 3.03 Å), 2 Au at 2.97 Å and 2 Bi at 3.00 Å [anticuboctahedron]", "Au": "12 Ag (6 at 2.97 and 6 at 3.00 Å) [anticuboctahedron]", "Bi": "12 Ag (6 at 3.00 and 6 at 3.02 Å) [anticuboctahedron]"}, "lowest_mixture_of_other_formulas": [{"formula": "Ag8Au", "space_group": "I4/mmm", "share_of_atoms": 0.675, "formation_energy_eV_per_atom": -0.03, "structure_is_from": "Alexandria"}, {"formula": "Ag3Au", "space_group": "Pm-3m", "share_of_atoms": 0.2, "formation_energy_eV_per_atom": -0.059, "structure_is_from": "the Materials Project"}, {"formula": "Bi", "share_of_atoms": 0.125}], "energy_above_that_mixture_meV_per_atom": 66}, "notes_on_the_results": {"notes": ["No lower state came from starting with parallel spins.", "Its electrons could fill whole bands, but these overlap the next by at least 1.55 eV."]}, "run_times": {"relaxation_and_ground_state": ["The learned potential PET-MAD, first guess at the structure, which DFT may not use (8 atoms): 14 s on 4 vCPUs (AMD EPYC).", "Our DFT code, r²SCAN single point, 5 runs (8 atoms): from 10 s (288 k-points, light settings) to 19 s (640 k-points) on 4 vCPUs (Intel Xeon), summing to 68 s.", "Our DFT code, r²SCAN relaxation (8 atoms, 392 k-points, 4 steps): 18 s on 4 vCPUs (Intel Xeon).", "Our DFT code, r²SCAN single point with band energies (8 atoms, 392 k-points, bands at 148 k-points): 30 s on 4 vCPUs (Intel Xeon).", "Our DFT code, r²SCAN single point with density of states (8 atoms, 150 k-points, 1,200-point k-mesh for the density of states): 14 s on 4 vCPUs (Intel Xeon).", "Our DFT code, r²SCAN+SOC single point with density of states (8 atoms, 150 k-points, 1,200-point k-mesh for the density of states): 33 s on 16 vCPUs (Intel Xeon).", "Together these used 18 vCPU-minutes."]}}